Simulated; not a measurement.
{"formula": "Mg3IrPt2In3", "space_group": "P-62m", "property": "plasma frequency and Fermi velocity", "method": {"name": "r²SCAN", "program": "The DFT code and BoltzTraP2 26.3.1", "known_error": "In our tests on 28 metals, its plasma frequencies missed the measured ones by 13% in the median and were mostly too high, most of all in the magnets Fe and FeSn, at 1.7 and 2.6 times the measured."}, "notes": ["BoltzTraP2 interpolated the bands from 1708 irreducible k-points. The sums over the Fermi surface are at 300 K, without spin–orbit coupling. The plasma frequency is Drude's, unscreened. All electrons are taken to have one mean free path λ, which isn't calculated. Correlations that make electrons heavier are left out."], "structure": {"cell": {"a": 7.598, "c": 3.324}, "sites": [["Mg", "3f", 0.3866, 0, 0], ["Ir", "1a", 0, 0, 0], ["Pt", "2d", "1/3", "2/3", 0.5], ["In", "3g", 0.7178, 0, 0.5]], "relaxed_in": "r²SCAN", "starting_structure": "a calculated one from the Alexandria database"}, "values": {"plasma_frequency_eV": 4.47, "rms_fermi_velocity_1e5_m_per_s": 6.49, "resistivity_times_mean_free_path_1e-16_ohm_m2": 17.4, "lowest_plasma_frequency_eV": 3.95, "highest_plasma_frequency_eV": 4.71, "resistivity_times_mean_free_path_along_best_axis_1e-16_ohm_m2": 17.0, "resistivity_times_mean_free_path_along_worst_axis_1e-16_ohm_m2": 18.4}, "ground_state": {"method": "r²SCAN", "program": "dft", "energy_above_hull_meV_per_atom": 57, "magnetic_order": "none"}, "notes_on_the_results": {"notes": ["The plasma frequency is 4.71 eV in the ab plane and 3.95 along c, with a root mean square of 4.47. On their own k-mesh, these sums have 0.33 states per eV and atom at the Fermi level.", "The resistivity times λ is 17.0 × 10⁻¹⁶ Ω m² in the ab plane and 18.4 along c, with a harmonic mean of 17.4."]}, "run_times": {"this_property": ["r²SCAN single point with band energies (9 atoms, 324 k-points, bands at 56 k-points): 22 s on 4 vCPUs (AMD EPYC).", "r²SCAN single point with band energies, 8 runs (9 atoms, 324 k-points): from 11 s (bands at 132 k-points) to 43 s (bands at 1,708 k-points) on 16 vCPUs (AMD EPYC), summing to 2.9 min.", "BoltzTraP2, band interpolation and Boltzmann transport, 5 runs (9 atoms, 5 bands): from 7 s (56 irreducible k-points) to 34 s (1,708 irreducible k-points) on 4 vCPUs (AMD EPYC), summing to 79 s.", "Together these used 53 vCPU-minutes."]}}